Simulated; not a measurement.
{"formula": "Pb3SnBr6Cl2", "space_group": "C2/m", "property": "refractive index and optical absorption", "method": {"name": "r²SCAN+rVV10 by independent particles, moved to HSE06's gap, without excitons, local fields, phonons or spin–orbit coupling", "program": "dft", "known_error": "In our tests on 54 crystals with direct gaps over 1.2 eV, it missed the refractive index measured below the gap by 3% on average, while Abbe numbers were about a quarter too high, and absorption near the edge was often only half the measured."}, "notes": ["If p, d or f levels of Pb form a band edge, spin–orbit coupling mixes them, which can shrink the spread between polarisations.", "The onsets share the error of HSE06's gap. In our tests on ten halides of Tl or Pb, HSE06 without spin–orbit coupling missed the measured gap by 0.3 eV on average, either way.", "In our tests on five halides of Tl or Pb, HSE06's gap with the coupling was 0.4 to 1.0 eV narrower than the measured one.", "The remaining notes are on the crystal's structure and ground state.", "Without spin–orbit coupling, the gap in r²SCAN+rVV10 of a halide of Tl or Pb is typically about 10% too narrow.", "With spin–orbit coupling a gap in r²SCAN+rVV10 is usually too narrow, so it needn't be nearer the real one than the gap without."], "caution": "Some of these results are doubtful; see the notes after them.", "structure": {"cell": {"a": 14.721, "b": 8.697, "c": 6.464, "beta": 93.2}, "sites": [["Pb", "2a", 0, 0, 0], ["Pb", "4f", 0.25, 0.25, 0.5], ["Sn", "2d", 0, 0.5, 0.5], ["Br", "4i", 0.3403, 0, 0.7642], ["Br", "8j", 0.0867, 0.2545, 0.7622], ["Cl", "4i", 0.168, 0, 0.2567]], "relaxed_in": "r²SCAN+rVV10", "starting_structure": "a calculated one from the Alexandria database"}, "values": {"refractive_index_at_long_wavelengths": 2.2, "electronic_permittivity": 4.86, "refractive_index_at_589_nm": 2.34, "refractive_index_at_589_nm_by_polarisation": {"at 45° from a": 2.27, "at 41° from c": 2.37, "along b": 2.38}, "birefringence_at_long_wavelengths": 0.094, "birefringence_at_589_nm": 0.116, "abbe_number": 11, "onset_of_direct_absorption_at_1_per_μm_eV": 3.0, "onset_above_band_gap_eV": 0.22, "onset_of_direct_absorption_at_10_per_μm_eV": 3.44, "direct_absorption_at_589_nm_per_μm": 0, "efficiency_of_an_ideal_solar_cell_0.5_μm_thick_by_direct_absorption_percent": 4.1}, "ground_state": {"method": "r²SCAN+rVV10", "program": "dft", "energy_above_hull_meV_per_atom": 72, "magnetic_order": "none"}, "notes_on_the_results": {"notes": ["Every transition is moved up by 0.40 eV, which makes the least direct gap 3.00 eV, as in HSE06. The band gap in HSE06 is 2.78 eV, and without phonons nothing is absorbed between the two.", "The transition across r²SCAN+rVV10's least direct gap, at Γ, is allowed: its Kane energy 2|p|²/m is 1.35 eV, as a mean over polarisations.", "Some polarisation reaches 1 per μm at 3.00 eV, and at 3.40 eV all of them do, a spread of 0.39 eV. The first polarisation lies nearly perpendicular to the ab plane and the last at 6° from a, 89° apart.", "Up to 10 eV, the mean ε₂, smoothed by 0.1 eV, has peaks of 2.1 at 3.6 eV and 9.6 at 5.8 eV.", "Sunlight (AM1.5G) offers 3.2 mA/cm² above the band gap of 2.78 eV, of which a film 500 nm thick on a mirror, with no reflection at its front, absorbs 1.8 by direct transitions. With only the radiative loss of a perfect absorber with that gap, a film's efficiency would be 4.1%.", "Spin–orbit coupling, which is left out, narrows the least direct gap by 0.66 eV, and may move the onsets by as much. The Abbe number would be lower, with the edge so near to blue light. A solar cell's efficiency could be far from this one."]}, "run_times": {"this_property": ["HSE06 single point with band energies (12 atoms, 36 k-points, bands at 5 k-points): 27 s on 16 vCPUs (Intel Xeon).", "r²SCAN+rVV10 single point with independent-particle optics (12 atoms, 48 k-points, 12-point k-mesh for the optics, 127 bands, k·p interpolation between the k-points): 78 s on 4 vCPUs (Intel Xeon).", "r²SCAN+rVV10 single point with independent-particle optics (12 atoms, 48 k-points, 1 k-point for the optics, 29 empty bands): 45 s on 4 vCPUs (Intel Xeon).", "Together these used 15 vCPU-minutes."]}}